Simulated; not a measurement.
{"formula": "Li8NpTe6", "space_group": "R-3", "property": "Bader charges", "method": {"name": "r²SCAN+rVV10, with Bader's analysis of the density", "program": "our DFT code", "known_error": "In our tests on over 100 crystals, our DFT code's and VASP's mean charges of an element differed by 0.01 e in the median, and by about 0.3 e at most, in perchlorates, where our DFT code's match a calculation with all the electrons."}, "notes": ["A Bader charge is not an oxidation state: in a salt it's usually smaller, and in an alloy it also counts how the atoms share the space.", "Our own script averages the atoms' charges, and gives any maximum of the density on a bond between two like atoms of a non-metal or metalloid to those atoms.", "The values leave out spin–orbit coupling.", "The remaining notes are on the crystal's structure and ground state.", "A partly filled 5f shell has several states in r²SCAN, and a calculation can end in one that is up to 0.1 eV per atom above the lowest, with another gap and another ranking of the magnetic orders.", "The ground state's moments on neptunium are the spins alone, without the orbital moments that spin–orbit coupling brings. The real moments on neptunium, and their order, may be quite different, or they may vanish.", "With moments on an open 5f shell, the gap in r²SCAN+rVV10 was typically one to two thirds of HSE06's in our tests, both without spin–orbit coupling, which may narrow them.", "With spin–orbit coupling a gap in r²SCAN+rVV10 is usually too narrow, so it needn't be nearer the real one than the gap without.", "r²SCAN+rVV10 can choose the wrong magnetic order, or give one to a crystal that really has none."], "caution": "The crystal's structure or ground state is in some doubt; see the notes after the results.", "structure": {"cell": {"a": 7.734, "c": 21.604}, "sites": [["Li", "6c", 0, 0, 0.3343], ["Li", "18f", 0.0043, 0.3277, 0.2096], ["Np", "3a", 0, 0, 0], ["Te", "18f", 0.0041, 0.3288, 0.0794]], "relaxed_in": "r²SCAN+rVV10", "starting_structure": "a calculated one from the Alexandria database"}, "values": {"mean_charges_e": {"Li": 0.88, "Np": 1.74, "Te": -1.47}, "mean_basin_volumes_Å3": {"Li": 4.1, "Np": 22.0, "Te": 53.1}}, "ground_state": {"method": "r²SCAN+rVV10", "program": "our DFT code", "energy_above_hull_meV_per_atom": 43, "magnetic_order": "antiferromagnetic"}, "notes_on_the_results": {"notes": ["The remaining notes are on the crystal's structure and ground state.", "The ground state's band edges weren't searched for again with spin–orbit coupling, so its gap with that may be too wide."]}, "run_times": {"this_property": ["Our DFT code, r²SCAN+rVV10 single point with Bader charges (30 atoms, 64 k-points, spin-polarised): 4.4 min on 16 vCPUs (Intel Xeon)."]}}